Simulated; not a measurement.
{"formula": "CuPd2Se2", "space_group": "Ibam", "property": "optical response and colour of a metal", "method": {"name": "r²SCAN", "program": "dft", "known_error": "In our tests on 21 metals, its reflectance near 633 nm missed the measured one by 4 percentage points in the median, but by 19 to 28 in copper, TiN and AuAl₂, and in an earlier test by 38 in VN."}, "notes": ["The spectrum is that of independent particles, without local fields or spin–orbit coupling. The free electrons' damping isn't calculated, but taken as 0.1 eV. The transitions between bands are smeared by 0.1 eV, and their lifetimes, which would smooth peaks and dips, are left out.", "A reflectance is a flat surface's at normal incidence, and the colour is that of its mirror reflection in daylight. They and ε are means over polarisations. The film is free-standing and has that mean ε, and the sunlight is AM1.5G. The sphere is far smaller than the wavelength, and a value for a range is a mean over photon energy.", "r²SCAN puts the filled d bands of Cu too high, so any transitions from them begin too low, in a true metal by some tenths of an eV.", "The lowest plasmon is taken as the first energy at which ε₁ rises through zero with an ε₂ under 2, or under 5 if that zero is sharp. The strongest peak of energy loss can lie far higher. Over 8 eV ε₁ often grazes zero, so the plasmon can be many eV wide, and another zero could have counted. Its energy hasn't been tested against measurement."], "structure": {"cell": {"a": 6.232, "b": 10.969, "c": 4.904}, "sites": [["Cu", "4a", 0, 0, 0.25], ["Pd", "8j", 0.1298, 0.388, 0], ["Se", "8j", 0.2312, 0.147, 0]], "relaxed_in": "r²SCAN", "starting_structure": "a calculated one from the Alexandria database"}, "values": {"unscreened_plasma_energy_of_free_electrons_eV": 3.35, "least_unscreened_plasma_energy_over_polarisations_eV": 2.49, "polarisation_of_plasmon_and_onset": "along b", "lowest_plasmon_eV": 17.34, "interband_onset_eV": null, "reflectance_percent": {"450 nm": 42, "550 nm": 45, "633 nm": 53, "650 nm": 54}, "permittivity_at_633_nm": {"ε1": -3.7, "ε2": 12}, "interband_ε2": {"0.5 eV": 64, "0.75 eV": 55, "1 eV": 39, "1.25 eV": 26, "1.5 eV": 17, "2 eV": 11, "3 eV": 8.9, "5 eV": 6.0}, "plasmonic_quality_−ε1/ε2_at_633_nm": 0.32, "colour_CIELAB": {"L*": 74, "a*": 3, "b*": 5, "C*": 6}, "sunlight_absorbed_by_an_opaque_piece_percent": 42, "daylight_through_a_10_nm_film_percent": 39, "width_of_hyperbolic_range_eV": 0.0, "absorption_of_a_small_sphere_in_water_um2_per_um3": {"400 to 700 nm": 23, "700 to 1350 nm": 6.2}, "mean_interband_ε2_from_800_to_2500_nm": 39}, "ground_state": {"method": "r²SCAN", "program": "dft", "energy_above_hull_meV_per_atom": 120, "magnetic_order": "none"}, "notes_on_the_results": {"notes": ["The free electrons' plasma energy is 3.35 eV (2.5 along a, 4.0 along b and 3.4 along c). The plasmon is given for light polarised along b, where the crystal conducts best. That polarisation's ε₁ first rises through zero at 2.46 eV, but with an ε₂ of 8.1 that is too damped to count as a plasmon. The lowest zero that is sharp, or has little loss, is the plasmon at 17.34 eV.", "Up to 8 eV, the mean ε₂ of the transitions between bands has a local peak of 7.4 at 5.4 eV. For light polarised along b, the ε₂ of the transitions between bands is already over 1 at 0.3 eV, the lowest energy that is looked at, so no onset is given. A clear window, in which it stays under 1 just above the plasmon, is looked for only where the plasmon lies under 5 eV.", "At 633 nm, by axis, ε is 0.17 + 9.8i along a, −6.1 + 8.3i along b and −5.4 + 17i along c. Depending on the polarisation, it reflects 42% along a, 59% along b and 58% along c, a contrast of 17 points.", "The absorption of a small sphere of it in water has no strong, clear peak between 0.5 and 5 eV, but rises to 47 μm² per μm³ by 5 eV. The sphere's plasmon needs ε₁ near −3.5 and a small ε₂.", "From 1.94 eV to 3.86 eV, ε₁ is negative for one polarisation and positive for another, and that is the widest of several such stretches. But to count as hyperbolic it has to be larger in size than ε₂ in both, and no such range is 0.05 eV wide. Within that stretch it comes nearest at 2.15 eV, where ε is 3.8 + 8.5i along a, −3.5 + 7.6i along b and −5.0 + 14i along c."]}, "run_times": {"this_property": ["r²SCAN single point with independent-particle optics (10 atoms, 432 k-points, 159 bands, k·p interpolation between the k-points): 3.7 min on 4 vCPUs (Intel Xeon)."]}}